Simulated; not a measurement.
{"property": "capture of carriers at a defect's level", "host": "α-Al₂O₃", "formula": "Al2O3", "space_group": "R-3c", "defect": "C on a site of O next to Ca on a site of Al", "symbol": "C_O–Ca_Al", "level": "(+1/0)", "series": ["Capture at the levels of C_O–Ca_Al in α-Al₂O₃", "Capture at the (+1/0) level of C_O in α-Al₂O₃, alone and with a neighbouring defect", "Capture at the (+1/0) level of Ca_Al in α-Al₂O₃, alone and with a neighbouring defect"], "method": "Every value is calculated by DFT, and not measured, in our plane-wave PAW DFT code. Each is under its method's name: the screened hybrid HSE06; DD-r²SCAN, which is r²SCAN with a share of 1/ε∞ = 0.322 of unscreened exact exchange; the middle-range hybrid HISS; or plain r²SCAN, whose gap is too narrow. The cell has 190 sites, on r²SCAN's lattice, with one mean-value k-point and smooth cutoffs centred on 510 eV (HSE06 and HISS) and 540 eV (DD-r²SCAN and r²SCAN). Each charge's start came from a search of many sites, shapes and spins in r²SCAN and HSE06, on an earlier build. HSE06 relaxed those starts. To find two states that a downhill path joins, one charge's structure is then given the other charge and relaxed. Each method relaxed both states at those spins, and followed each along the line through the minima, with closed shells kept unpolarised. Lower electronic states were searched for at both minima's structures, and not at the other points. The points take a looser SCF tolerance than the default, which moved a test's energy by under 0.2 meV. Where the carrier leaves its orbital on the defect, the difference of the two curves is extended as a straight line. Levels have Kumagai and Oba's correction (Phys. Rev. B 89, 195205), and count from that method's own band edges. The ions beyond the cell are added, as a second vibration that a point charge displaces, to the relaxation energies, Huang–Rhys factors, light, barriers and cross-sections. Cross-sections follow Alkauskas, Yan and Van de Walle (Phys. Rev. B 90, 075202), on each method's anharmonic curves. All take HSE06's electron–phonon coupling with the bands within 26 meV of the edge, uncorrected for the cell's charge, and a point charge's Sommerfeld factor at HSE06's harmonic mean mass. That analysis is by our own code. There is no spin–orbit coupling, dispersion term, vibrational entropy or narrowing of the gap by vibrations.", "lab_check": {"result": "This kind missed most of the marks that were set before it was compared with measurements. Only its levels passed. The figures are HSE06's, mostly for Si, Ge and GaN, and no gate oxide or silicon nitride was checked.", "levels": "Passed in HSE06 and DD-r²SCAN, and missed in the other two. 55 of 57 were found, and missed by 0.13 eV on average (10% of the gap), and by up to 0.67. DD-r²SCAN's missed by 0.13, HISS's by 0.18 and r²SCAN's by 0.28. Differences within a host missed by 0.14 eV, which is 90% of their mean size, though those over 0.2 eV had the right sign in 93% of pairs. The only three in oxides (Ga₂O₃ and ZnO) were all about 0.4 eV too shallow (34 to 71% of their depth). HSE06's gaps of GaN and AlN are 8% too narrow, and the other hybrids' 5 to 16% too wide. Oxides' gaps may be further off.", "relaxation_energies": "Missed. 20 were too large by 0.17 eV on average (53% of the measured mean), as an offset and not a factor, and the other hybrids' were larger still. In GaN about 0.07 eV of that comes from how the measured ones are defined. Changes within a host were good to 28%, and those over 0.1 eV had the right sign in 96% of pairs. Ten phonon energies were 37% too low, largely as they leave out the ions beyond the cell.", "light": "Missed. All 16 energies were too low, by 0.45 eV on average (17%; DD-r²SCAN's missed by 12% and HISS's by 11%) and by up to 1.3 in ZnO, though changes over 0.2 eV within a host all had the right sign. Ten widths in GaN were within 11% on average, but their order was unreliable.", "cross_sections": "Missed badly. 30 of 44 got a value. The 16 that release under three times their relaxation energy were off by a median factor of 10, and by up to 10⁵. The other 14 were off by a median factor of about 6,000, and by up to 10¹⁰ or more, nearly all too low, as were all 7 at attractive centres.", "barriers": "Missed. The cross-sections' own had a value for only 11, which missed by 0.02 eV on average, or as much as their size. Of the 16 classical barriers on the curves, 8 were under 0.1 eV, and the rest were 0.12 to 2.3 eV. So a high barrier or a small cross-section here doesn't show that the real capture is slow."}, "known_error": "A random sample, of 69 levels of 25 defects, was repeated in HSE06 in a cell about twice as large, at one k-point. In gaps over 2 eV the levels moved by 0.3% of the gap on average, the relaxation energies by 1.5% of their mean and the barriers by 5% of theirs. In narrower gaps those were 1.3%, 7% and 27%, the last mostly in a few cases. Cross-sections typically moved under twofold, but at worst by over 10⁵ (in Ge). By the later, fuller set of those repeats, about one in nine distances between the minima, and one in seven Huang–Rhys factors, moved by 10% or more. Searching 26 crossings in all coordinates changed their barriers by about 20% of their mean, and lowered 5 by over 0.1 eV. In a small cell, VASP's HSE06 repeated 172 sums of the two relaxation energies to 0.3% of their mean in the wider gaps, and to 0.5% in the narrower. In one more it ended in another electronic state, and was 55% higher. A barrier that rests on an extended curve is rough. Searching 61 defects again, with three times the random moves, found a lower state at 7 of their 183 stable charges (4%).", "definitions": "Q is the mass-weighted distance along the straight line from the higher charge's minimum (x = 0) to the lower's (x = 1). A charge's relaxation energy is its energy at the other's structure above its own minimum. Its phonon energy is from the cell's curvature along Q about that minimum, and its Huang–Rhys factor counts the phonons in its relaxation. A barrier on the curves is the least classical energy at which the two states meet, with the carrier at its band's edge. Tunnelling or a crossing off the line can make a real activation energy far lower, and a repulsive centre's field adds to it. Marcus's is (released − λ)²/4λ, for the mean relaxation energy λ, where the two are within twofold. A capture is inverted if it releases more than the final charge's relaxation energy. Light's energies are vertical ones, between the level and that band's edge. They're given where they lie in the gap and both charges keep the carrier on the defect, and don't show that it glows. A width is at half height, for a Gaussian. It takes one vibration along the line for all those in the cell, and so is narrower than they would give wherever soft and stiff ones both take part. A cross-section is for direct capture by many phonons alone, into one final structure, and is the coefficient over √(3kT/m), with the density-of-states mass. It leaves out capture through excited or hydrogen-like states, other vibrations, Auger capture and light, so a real one can be far larger. The carrier is taken to be in its band, though many oxides trap holes by themselves. A host's atom between the sites, with an empty site beside it, has sometimes just swung aside by about 1 Å, with its bonds whole. A small v is a vacancy.", "notes_with_values_in_HSE06_unless_they_name_another_method": ["Some of these results are doubtful; see the notes after them."], "band_gap_eV": {"HSE06": 8.11, "DD-r²SCAN": 10.15, "HISS": 9.45, "r²SCAN": 7.15}, "level_above_valence_band_eV": {"HSE06": 4.27, "DD-r²SCAN": 5.23, "HISS": 4.91, "r²SCAN": 3.27}, "distance_between_the_minima_u½Å": {"HSE06": 4.17, "DD-r²SCAN": 4.27, "HISS": 4.29, "r²SCAN": 4.11}, "longest_move_of_an_atom_Å": {"HSE06": 0.83, "DD-r²SCAN": 0.85, "HISS": 0.86, "r²SCAN": 0.83}, "part_of_each_relaxation_energy_from_ions_beyond_the_cell_eV": 0.39, "states": [{"charge": 1, "net_spin_μB": 0, "structure_in_HSE06": "One C lies between the sites, with 2 O at 1.49 to 1.53 Å, 2 Al at 1.92 to 1.93 Å and 1 Ca at 2.47 Å. One Ca lies 0.49 Å from a 6-fold site of Al, with 5 O at 2.11 to 2.53 Å and 1 C at 2.47 Å. A 4-fold site of O is empty, 1.43 Å from the C and 1.41 Å from the Ca. Those two atoms are 2.47 Å apart.", "relaxation_energy_eV": {"HSE06": 3.01, "DD-r²SCAN": 3.23, "HISS": 3.3, "r²SCAN": 2.74}, "phonon_energy_meV": {"HSE06": 62, "DD-r²SCAN": 63, "HISS": 65, "r²SCAN": 58}, "Huang_Rhys_factor": {"HSE06": 46.0, "DD-r²SCAN": 49.0, "HISS": 48.0, "r²SCAN": 44.0}}, {"charge": 0, "net_spin_μB": 1, "structure_in_HSE06": "One C lies 0.94 Å from a 4-fold site of O, with 1 O at 1.50 Å, 3 Al at 1.91 to 2.14 Å and 1 Ca at 2.31 Å. One Ca lies 0.44 Å from a 6-fold site of Al, with 5 O at 2.10 to 2.48 Å and 1 C at 2.31 Å. Those two atoms are 2.31 Å apart.", "relaxation_energy_eV": {"HSE06": 2.94, "DD-r²SCAN": 3.14, "HISS": 3.15, "r²SCAN": 2.99}, "phonon_energy_meV": {"HSE06": 47, "DD-r²SCAN": 48, "HISS": 48, "r²SCAN": 48}, "Huang_Rhys_factor": {"HSE06": 57.0, "DD-r²SCAN": 61.0, "HISS": 61.0, "r²SCAN": 58.0}}], "electron_capture": {"reaction": "C_O–Ca_Al(+1) + e⁻ → C_O–Ca_Al(0)", "centre": "attractive", "energy_released_eV": {"HSE06": 3.85, "DD-r²SCAN": 4.92, "HISS": 4.53, "r²SCAN": 3.88}, "barrier_on_the_curves_eV": {"HSE06": 0.4, "DD-r²SCAN": "not found, as the level stops moving", "HISS": "not found, as the level stops moving", "r²SCAN": 0.35}, "Marcus's_barrier_eV": {"HSE06": 0.06, "DD-r²SCAN": 0.24, "HISS": 0.13, "r²SCAN": 0.09}, "emitted_light_eV": {"HSE06": 0.9, "DD-r²SCAN": 1.79, "HISS": 1.39, "r²SCAN": 0.9}, "its_width_at_0_K_eV": {"HSE06": 0.54, "DD-r²SCAN": 0.54, "HISS": 0.53, "r²SCAN": 0.57}, "absorbed_light_that_frees_the_carrier_eV": {"HSE06": 6.85, "DD-r²SCAN": 8.15, "HISS": 7.83, "r²SCAN": 6.63}, "doubts_on_the_cross_section": "With the coupling at C_O–Ca_Al(+1) instead, HSE06 gives 2.4e-16 cm². An attractive centre often captures much faster through its hydrogen-like states.", "direct_multiphonon_cross_section_at_300_K_cm²": {"HSE06": 1e-14, "r²SCAN": 1.4e-14}, "in_HSE06": {"coupling_eV_per_u½Å": 0.11, "coupling_taken_at": "C_O–Ca_Al(0)", "Sommerfeld_factor_at_300_K": 10.0, "coefficient_at_300_K_cm³_per_s": 1.9e-07, "cross_section_cm²": {"150 K": 1.8e-14, "450 K": 9.2e-15}, "its_activation_energy_near_300_K_eV": -0.01}}, "hole_capture": {"reaction": "C_O–Ca_Al(0) + h⁺ → C_O–Ca_Al(+1)", "centre": "neutral", "energy_released_eV": {"HSE06": 4.27, "DD-r²SCAN": 5.23, "HISS": 4.91, "r²SCAN": 3.27}, "barrier_on_the_curves_eV": {"HSE06": 0.5, "DD-r²SCAN": "not found, as the level stops moving", "HISS": 0.87, "r²SCAN": 0.08}, "Marcus's_barrier_eV": {"HSE06": 0.14, "DD-r²SCAN": 0.33, "HISS": 0.22, "r²SCAN": 0.01}, "emitted_light_eV": {"HSE06": 1.26, "DD-r²SCAN": 2.0, "HISS": 1.61, "r²SCAN": 0.52}, "its_width_at_0_K_eV": {"HSE06": 0.65, "DD-r²SCAN": 0.67, "HISS": 0.67}, "absorbed_light_that_frees_the_carrier_eV": {"HSE06": 7.21, "DD-r²SCAN": 8.36, "HISS": 8.06, "r²SCAN": 6.25}, "doubts_on_the_cross_section": "With the coupling at C_O–Ca_Al(0) instead, HSE06 gives 1.6e-19 cm².", "direct_multiphonon_cross_section_at_300_K_cm²": {"HSE06": 9.3e-18, "HISS": 1.7e-19, "r²SCAN": 3.7e-15}, "its_range_among_the_hybrids_in_decades": 1.7, "in_HSE06": {"coupling_eV_per_u½Å": 0.021, "coupling_taken_at": "C_O–Ca_Al(+1)", "Sommerfeld_factor_at_300_K": 1.0, "coefficient_at_300_K_cm³_per_s": 7.4e-11, "cross_section_cm²": {"150 K": 8.4e-18, "450 K": 1.5e-17}, "its_activation_energy_near_300_K_eV": 0.02}}, "agreement_between_methods": {"the_level_lies": {"in the gap's upper half": "HSE06, DD-r²SCAN and HISS", "in the gap's lower half": "r²SCAN"}, "the_lower_barrier_on_the_curves_is": {"the electron's": "HSE06", "the hole's": "r²SCAN"}, "the_electron's_capture_is": {"inverted": "HSE06, DD-r²SCAN, HISS and r²SCAN"}, "the_hole's_capture_is": {"inverted": "HSE06, DD-r²SCAN, HISS and r²SCAN"}, "range_of_λ_among_the_hybrids_as_percent_of_its_mean": 8}, "atoms_in_HSE06": {"orbital_that_takes_the_carrier": "By Löwdin's projections at x = 0.43 and one k-point, which can make like atoms differ, it has 43% on C1 (mostly p), 21% on O2 (mostly p) and 14% on Al3 (mostly p), and 1% on the half of the atoms that is furthest from the defect.", "bonds_and_near_distances_that_change_most_Å_from_+1_to_0": ["Al3–C1 3.089 → 2.140", "O2–C1 1.526 → 2.380", "O2–Al1 2.370 → 2.069", "Al1–O1 2.421 → 2.202", "Al4–O1 1.851 → 2.038", "C1–Ca1 2.471 → 2.313"], "columns": "atom | place at x = 0, in Å from the defect's middle | move to x = 1, in Å | moments at x = 0 and 1, in μB | Bader charges likewise", "nearest_atoms": ["C1 | -0.26 -1.23 -0.12 | 0.77 0.32 0.03 | 0.00 0.51 | -0.54 -1.12", "Ca1 | -0.17 1.21 0.30 | -0.04 0.04 0.01 | 0.00 0.03 | 1.55 1.53", "O1 | 0.38 -2.57 -0.15 | 0.23 0.17 -0.06 | 0.00 0.07 | -1.41 -1.42", "O2 | -1.77 -1.31 -0.23 | -0.06 0.08 -0.08 | 0.00 0.11 | -1.39 -1.65", "Al1 | -0.26 -1.20 -2.04 | -0.13 -0.02 0.26 | 0.00 0.06 | 2.54 2.55", "Al2 | -0.28 -1.23 1.81 | 0.02 0.01 -0.18 | 0.00 0.02 | 2.53 2.54", "O3 | -2.17 1.61 -0.24 | -0.04 0.02 0.00 | 0.00 0.00 | -1.67 -1.68", "O4 | 0.75 3.06 -0.20 | 0.00 0.01 -0.01 | 0.00 0.00 | -1.68 -1.68", "Al3 | 2.31 0.13 -1.18 | -0.16 -0.10 0.07 | 0.00 0.06 | 2.56 2.55", "O5 | 1.23 1.49 2.06 | 0.00 0.00 0.01 | 0.00 0.00 | -1.69 -1.69", "O6 | -1.10 0.23 2.17 | 0.01 -0.03 -0.01 | 0.00 0.00 | -1.70 -1.70", "O7 | 2.95 -1.24 -0.19 | 0.11 -0.05 0.01 | 0.00 0.04 | -1.72 -1.71", "Al4 | -0.33 -4.03 -1.06 | 0.03 0.02 -0.02 | 0.00 0.01 | 2.59 2.59"]}, "curves_in_HSE06": {"columns": "x | Q in u½Å | the cell's energy in eV above its own minimum, of C_O–Ca_Al(+1) | of C_O–Ca_Al(0). Brackets mark a point that the curve leaves out, as one charge's electrons are changing their state there or before it, and a dash one that wasn't obtained.", "points": ["-0.43 | -1.79 | 2.667 | 5.777", "-0.34 | -1.42 | 1.456 | 4.481", "-0.25 | -1.03 | 0.641 | 3.567", "-0.16 | -0.67 | 0.242 | 3.069", "0.00 | 0.00 | 0.000 | 2.550", "0.14 | 0.60 | 0.121 | 2.206", "0.29 | 1.19 | 0.404 | 1.737", "0.43 | 1.79 | 0.772 | 1.194", "0.57 | 2.39 | 1.185 | 0.704", "0.71 | 2.98 | 1.631 | 0.327", "0.86 | 3.58 | 2.105 | 0.086", "1.00 | 4.17 | 2.611 | 0.000", "1.19 | 4.95 | 3.321 | 0.173", "1.34 | 5.58 | 4.012 | 0.660", "1.47 | 6.11 | (4.870) | 1.464", "1.58 | 6.60 | – | 2.659"]}, "repeats": {"HSE06_in_80_sites_at_one_k_point": {"level_above_valence_band_eV": 4.18, "distance_u½Å": 4.18, "relaxation_energies_eV": [2.97, 3.05], "barriers_eV": {"electron": 0.3, "hole": 0.43}, "sum_of_that_cell's_own_two_relaxation_energies_at_those_structures_eV": {"HSE06 in our DFT code": 4.965, "HSE06 in VASP 6.6.1, at 600 eV": 4.959, "the RPA on HSE06's orbitals, in our DFT code, for which one k-point is rough, above all in a narrow gap": 5.071}}, "HSE06_in_380_sites_at_one_k_point": {"level_above_valence_band_eV": 4.27, "distance_u½Å": 4.24, "relaxation_energies_eV": [3.0, 2.92], "barriers_eV": {"electron": 0.51, "hole": 0.55}, "cross_sections_at_300_K_cm²": {"electron": 4.9e-15, "hole": 7.7e-18}}}, "host_crystal": {"primitive_cell_Å": ["-4.7596 0.0000 0.0000", "2.3798 -4.1219 0.0000", "-2.3798 1.3740 4.3321"], "supercell_matrix": [[-2, -3, -1], [0, 2, -1], [3, 0, -1]], "nearest_image_Å": 12.7, "means_over_directions_in_r²SCAN": {"optical_permittivity": 3.1, "static_permittivity": 10.1, "mean_longitudinal_optical_phonon_meV": 108}, "masses_of_one_band_and_valley_in_HSE06": {"electron": {"density_of_states": 0.38, "harmonic_mean": 0.38}, "hole": {"density_of_states": 2.1, "harmonic_mean": 0.9}}}, "notes_on_the_results": {"notes_with_values_in_HSE06_unless_they_name_another_method": ["In C_O–Ca_Al(+1), C has left its site.", "At the other charge's structure C_O–Ca_Al(+1) has a lower electronic state than the one whose values are given: by 0.06 eV in HSE06 (net spin 0 μB), 0.17 eV in DD-r²SCAN (net spin 0 μB), 0.11 eV in HISS (net spin 0 μB) and 0.10 eV in r²SCAN (net spin 0 μB).", "C_O–Ca_Al(0) is never the lowest charge (a negative U), by at least 0.36 eV: +1 and -1 are equal at 3.91 eV from the valence band's edge.", "In HSE06 and r²SCAN the carrier moves to other atoms on the way to the conduction band, and the curves follow it. Its first orbital might give a lower barrier.", "In HSE06, DD-r²SCAN, HISS and r²SCAN an atom moves by over 0.6 Å, so one straight vibration describes the change only roughly.", "In DD-r²SCAN and HISS the level stops moving along the line before it reaches the conduction band. An excited state, which an extended curve may follow, or other motions could still take it there, so this doesn't show that electrons are captured slowly.", "In DD-r²SCAN the level stops moving along the line before it reaches the valence band. An excited state, which an extended curve may follow, or other motions could still take it there, so this doesn't show that holes are captured slowly.", "In DD-r²SCAN and HISS the carrier moves to other atoms on the way to the conduction band, and the curves follow it. Its first orbital might still reach the band."]}, "run_times": ["HSE06 relaxation and search for lower electronic states in our DFT code, 3 runs (190 atoms): 21 to 29 s each on one H100.", "HSE06 in our DFT code: both charges' relaxations, the points of both curves, and the searches for lower electronic states, 3 runs (80 to 380 atoms): 111 to 552 s each on one H100.", "HSE06 relaxation of the perfect supercell, and band edges in the primitive cell, in our DFT code, 3 runs (80 to 380 atoms): 9 to 22 s each on one H200.", "HSE06 electron–phonon couplings with the band edges in our DFT code, 2 runs (190 to 380 atoms): 105 to 392 s each on one H100.", "DD-r²SCAN in our DFT code: both charges' relaxations, the points of both curves, and the searches for lower electronic states (190 atoms): 333 s on one H100.", "DD-r²SCAN relaxation of the perfect supercell, and band edges in the primitive cell, in our DFT code (190 atoms): 14 s on one H200.", "HISS in our DFT code: both charges' relaxations, the points of both curves, and the searches for lower electronic states (190 atoms): 361 s on one H100.", "HISS relaxation of the perfect supercell, and band edges in the primitive cell, in our DFT code (190 atoms): 28 s on one H200.", "r²SCAN in our DFT code: both charges' relaxations, the points of both curves, and the searches for lower electronic states (190 atoms): 762 s on 32 vCPUs (Intel Xeon 6975P-C).", "r²SCAN relaxation of the perfect supercell, and band edges in the primitive cell, in our DFT code (190 atoms): 12 s on 32 vCPUs (AMD EPYC).", "two points in the RPA on HSE06's orbitals in our DFT code, in the small cell, 2 runs (80 atoms): 81 to 122 s each on one H100."]}